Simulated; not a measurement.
{"formula": "C7H10NO5P", "space_group": "P-1", "property": "orbital make-up of the electronic states", "method": {"name": "r²SCAN+rVV10, with Löwdin's projections of the states", "program": "our DFT code", "known_error": "In our tests on 61 crystals, our DFT code and VASP agreed within 0.05 eV on a centre and 1 point on a share nine times in ten, but another choice of orbitals often changes a share by 10 to 60% of itself, and typically moves a centre by 0.1 eV, or by 0.3 for an early metal's d and 0.7 for a metal's p."}, "notes": ["Our DFT code projects the states on free atoms' orbitals, made orthogonal by Löwdin's method, and our own script averages over energy, so counts and shares are approximate.", "A shell's centre is the mean energy of the middle 80% of its filled states, over all its element's atoms, and its marks are the means around their 10% and 90% points. Its count includes its share of the bonds, so a formally empty shell has one too.", "What a shell has below the lowest energy that is counted, as in the 2s bands of N, O and F, is left out, so its count can be short.", "Energies are from the valence-band top, and states are counted down to −12 eV. A shell may have gaps between its marks, so its centre is a mean and needn't be a level. Weight in a distant band can pull a mark far out, and the centre too.", "The shares of the highest filled and the lowest empty state are means over any states that are degenerate with them. Those within 0.3 eV can differ, since a flatter band nearby can outweigh that state.", "The rest of the states lies in shells that aren't named, such as most elements' outer s, or in no orbital, as between the atoms.", "The remaining notes are on the crystal's structure and ground state.", "In a crystal of molecules, the gap in r²SCAN+rVV10 was typically 35 to 45% narrower than by G₀W₀ in our tests."], "values": {"filled_shells": {"C 2p": {"electrons_per_atom": 2.7, "centre_eV": -4.38, "lower_mark_eV": -9.2, "upper_mark_eV": -0.5}, "H 1s": {"electrons_per_atom": 0.6, "centre_eV": -5.77, "lower_mark_eV": -9.3, "upper_mark_eV": -1.9}, "P 3p": {"electrons_per_atom": 1.5, "centre_eV": -5.28, "lower_mark_eV": -7.7, "upper_mark_eV": -2.8}, "O 2p": {"electrons_per_atom": 4.9, "centre_eV": -2.94, "lower_mark_eV": -7.3, "upper_mark_eV": -0.6}, "N 2p": {"electrons_per_atom": 3.9, "centre_eV": -6.96, "lower_mark_eV": -9.0, "upper_mark_eV": -3.5}}, "shares_within_0.3_eV_of_the_valence_band_top_percent": {"C 2p": 49, "O 2p": 46, "H 1s": 1, "N 2p": 1, "the rest": 2}, "shares_within_0.3_eV_of_the_conduction_band_bottom_percent": {"C 2p": 80, "O 2p": 15, "H 1s": 1, "the rest": 4}, "shares_of_the_highest_filled_state_percent": {"C 2p": 93, "O 2p": 6, "H 1s": 1, "the rest": 1}, "shares_of_the_lowest_empty_state_percent": {"C 2p": 80, "O 2p": 15, "H 1s": 1, "the rest": 4}}, "structure": {"cell": {"a": 4.771, "b": 9.423, "c": 9.856, "alpha": 77.64, "beta": 76.79, "gamma": 88.65}, "sites": [["C", "2i", -0.0202, 0.1857, 0.0469], ["C", "2i", 0.1088, 0.5966, 0.1146], ["C", "2i", 0.1323, 0.3792, 0.7849], ["C", "2i", 0.1841, 0.6928, 0.983], ["C", "2i", 0.2217, 0.1627, 0.9463], ["C", "2i", 0.3044, 0.2591, 0.8146], ["C", "2i", 0.4244, 0.7615, 0.2875], ["H", "2i", 0.0248, 0.5494, 0.636], ["H", "2i", 0.0814, 0.8905, 0.8517], ["H", "2i", 0.1149, 0.8865, 0.3282], ["H", "2i", 0.1867, 0.1487, 0.3192], ["H", "2i", 0.238, 0.5031, 0.1415], ["H", "2i", 0.23, 0.427, 0.5634], ["H", "2i", 0.3719, 0.6738, 0.904], ["H", "2i", 0.3828, 0.543, 0.6324], ["H", "2i", 0.299, 0.9425, 0.6027], ["H", "2i", 0.3512, 0.069, 0.9696], ["P", "2i", 0.3155, 0.1934, 0.4176], ["O", "2i", 0.1899, 0.1032, 0.5656], ["O", "2i", 0.3016, 0.8874, 0.2542], ["O", "2i", 0.2913, 0.3566, 0.3973], ["O", "2i", 0.3184, 0.6672, 0.3915], ["O", "2i", 0.3552, 0.8382, 0.6302], ["N", "2i", 0.1956, 0.4805, 0.6476]], "relaxed_in": "r²SCAN+rVV10", "starting_structure": "a measured one from the Crystallography Open Database"}, "ground_state": {"method": "r²SCAN+rVV10", "program": "our DFT code", "energy_above_hull_meV_per_atom": 163, "magnetic_order": "none"}, "run_times": {"this_property": ["Our DFT code, r²SCAN+rVV10 single point with density of states (48 atoms, 54 k-points, 432-point k-mesh for the density of states): 77 s on 16 vCPUs (AMD EPYC)."]}}